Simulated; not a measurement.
{"formula": "ScInS2", "space_group": "R-3m", "property": "point defect", "of": {"defect": "Pm on In's site"}, "method": {"name": "r²SCAN supercell at one k-point, searched from several starting structures in PBEsol, corrected for its size, and set against HSE06's band edges, with the 4f electrons of Pm held in the core, as many as Pm³⁺ has", "program": "VASP 6.6.1, with our DFT code for the band edges and the permittivity, and pydefect 0.10.1 for the correction", "known_error": "This sort of defect wasn't checked systematically, but donors' levels deeper than 0.1 eV were 0.4 eV from measured ones on average, and anion vacancies' 0.6 eV; any level at which the 4f shell of Pm gains or loses an electron is missing, and so is any charge that needs one; formation energies were 0.5 eV off for Schottky and Frenkel pairs, nearly all in halides, and a like calculation of neutral oxygen vacancies was 0.8 eV off."}, "notes": ["Charges from +2 to 0 were calculated, in a supercell of 48 atoms whose images lie 10.8 Å apart. There, at one mean-value k-point, away from Γ, VASP relaxed ten defect structures with PBEsol, and then, with r²SCAN, the best at each charge that the defect held. A relaxation stops, often at its first step in the second functional, once it is predicted to gain under 4 meV more in the first or 8 meV in the second, and that gain is counted. One that runs out of steps may have up to 50 meV left. The size correction (after Kumagai and Oba) uses a static permittivity of 44 to 119 by axis.", "Only the nearest neighbours are listed, so longer bonds may be left out."], "caution": "Some of these results are doubtful; see the notes after them.", "structure": {"cell": {"a": 3.753, "c": 22.289}, "sites": [["Sc", "3a", 0, 0, 0], ["In", "3b", 0, 0, 0.5], ["S", "6c", 0, 0, 0.2691]], "relaxed_in": "r²SCAN", "starting_structure": "a calculated one from the Alexandria database"}, "values": {"host_band_gap_eV": 0.83, "stable_charges": [2, 1, 0], "further_charges_may_be_stable": true, "transition_levels": [{"charges": "+2/+1", "above_valence_band_eV": 0.82, "below_conduction_band_eV": 0.01, "kind": "shallow donor"}, {"charges": "+1/0", "above_valence_band_eV": 0.83, "below_conduction_band_eV": 0.0, "kind": "shallow donor"}], "formation_energy_with_fermi_level_at_valence_band_top_eV": {"+2": 0.46, "+1": 1.28, "0": 2.11}, "formation_energy_with_fermi_level_in_mid_gap_eV": 1.29, "growth_for_these_energies": {"favours_the_defect": "most", "chemical_potentials_from_elements_at_0_K_eV": {"Pm": -3.97, "In": 0.0}, "in_equilibrium_with": ["the phases into which the crystal would decompose, in its place", "elemental In", "solid Sc₂S₃ from the Materials Project", "solid InS (structure by analogy)", "solid PmScS₃ (structure by analogy)"]}}, "ground_state": {"method": "r²SCAN", "program": "our DFT code", "energy_above_hull_meV_per_atom": 49, "magnetic_order": "none"}, "notes_on_the_results": {"notes": ["Aligned by the mean electrostatic potential, HSE06's valence-band top lies 0.18 eV below r²SCAN's, and its conduction-band bottom 0.04 eV above r²SCAN's, whose gap is 0.62 eV with the supercell's settings. Unless it is said below, a deep level stays put while those edges move, so its depth changes by that edge's shift.", "The level (+2/+1) is shallow: no deeper state of its electron was found by a search that began in PBEsol, and a hydrogen-like model with a calculated band mass of 0.85 free-electron masses binds it by roughly 0.012 eV. The level (+1/0) is shallow: no deeper state of its electron was found by a search that began in PBEsol, and a hydrogen-like model with a calculated band mass of 0.85 free-electron masses binds it by under 0.01 eV.", "At a charge of +2, it has 6 S at 2.92 to 2.94 Å and 2 In at 3.93 Å, where In had 6 S at 3.15 Å and 6 In at 3.75 Å (of which 4 In are now 4.00 Å away).", "These energies put the crystal 49 meV per atom above its competing phases of other formulas, so it is taken as level with them, which narrows the chemical potentials' range or fixes them.", "The 4f electrons of Pm are held in the core, so any band edge, level or trapping that they would bring is left out. No run was made at a negative charge, since the search stops where PBEsol shows no level of the defect's own for more electrons, so such a state isn't ruled out.", "The remaining notes are on the crystal's structure and ground state.", "Another structure of this formula, one built by analogy with a form of TlScS₂, in space group P6_3/mmc, lies 7 meV per atom below the crystal.", "At its size, the gap in r²SCAN is typically 20 to 40% too narrow, by our tests, and can be under half the real one."]}, "run_times": {"this_property": ["Our DFT code, r²SCAN single point, 2 runs (4 atoms): 4 s (100 k-points) and 4 s (400 k-points) on 4 vCPUs (Intel Xeon).", "Our DFT code, HSE06 single point with band energies (4 atoms, 196 k-points, bands at 2 k-points): 23 s on 16 vCPUs (Intel Xeon).", "Our DFT code, r²SCAN single point with band energies (4 atoms, 256 k-points, bands at 4 k-points): 4 s on 4 vCPUs (Intel Xeon).", "Our DFT code, r²SCAN DFPT Γ-point phonons, permittivity and Born charges with their ground state (4 atoms, 196 k-points, further k-points of its own for the field's response): 45 s on 4 vCPUs (Intel Xeon).", "Our DFT code, r²SCAN DFPT Γ-point phonons with their ground state (4 atoms, 722 k-points): 26 s on 16 vCPUs (Intel Xeon).", "pydefect, finite-size charge corrections, 6 runs: 2 to 3 s each on 4 vCPUs, summing to 16 s.", "Its runs, timed or not, include those on the perfect crystal, and any on an element, but not those behind its hull of competing phases."]}}